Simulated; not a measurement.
{"film": "amorphous In–Zn oxide (In:Zn = 1:5)", "defect": "an oxygen vacancy", "method": "Plane-wave PAW DFT in VASP 6.6.1, with the potentials In_d, Ga_d_GW, Zn, O and H, at 450 eV, in a periodic amorphous cell of about 72 metal atoms, made self-consistent at the one k-point (¼, ¼, ¼). Each run begins with a rough one in PBEsol, which in a charged cell gives a BRMIX warning, as it starts from neutral atoms. Every run is a single point at a structure that r²SCAN relaxed in our DFT code, in a cell that a learned potential had quenched. A defect's structure is a minimum from a search about one site. It needn't be the lowest there, nor its charge the stable one. The cell has one defect for about 100 O, and a uniform background cancels any charge. Its O are matched to the perfect film's by the least movement, which also names any vacant site, and a distance from the defect is from the nearest of that site and its H. r²SCAN and LAK are meta-GGAs, and HSE06 is a screened hybrid. A shift is a core electron's binding energy, as XPS sees it, less its element's mean in the perfect cell. An initial-state shift has no hole, and is that of the depth of r²SCAN's 1s level, for the metals too. A shift with the hole comes from the cost in total energy of taking an electron from one atom's O 1s, In 3d, Ga 2p or Zn 2p shell and out of the cell, while the valence electrons relax, without spin, and the atoms and the other core electrons are held. That cost less the 1s level's depth is set against its mean over eight O, or two atoms of that metal, drawn at random from the perfect cell, and the difference is added to the initial-state shift. A defect's cell is aligned with the perfect one on the levels of the half of the atoms that lie furthest from the defect. The atoms described are any hydroxyl's O, the nearest metal to any H on metal and, where electrons are trapped, the nearby metal or pair of metals whose spheres gain most s electrons in r²SCAN. Beside an H, those must also match the metals that hold the electrons in our DFT code. If that leaves no O or no metal, the most changed one is added, which is that within 4 Å whose 1s level the defect moves most, up or down. In, Ga and Zn count as bonded to O within 2.65, 2.35 and 2.5 Å, and to H within 2.45, 2.2 and 2.25, and H to O within 1.3.", "film's_making": "The film is modelled by 6 cubic, periodic and stoichiometric cells of 150 atoms, with no surface and no hydrogen of their own. A learned potential cooled each from a melt, at 30 K/ps from 1,900 to 700 K, at no pressure. Most compositions were cooled more slowly, but those like this one then tend to crystallise. 2 more of this film's cells were dropped for beginning to crystallise. r²SCAN relaxed the cells to zero pressure, though a cube keeps a shear stress of about 1 GPa, and aged them: it put a vacancy (neutral, and +2) or a proton at each O, or a hydride beside each metal atom, relaxed, undid that and relaxed again, and kept any form that was over 0.04 eV lower with no O–O or metal–metal bond. A wider search can still find lower ones. A sputtered or ALD film isn't made so, and its structure may differ.", "known_errors": "An initial-state shift can have the wrong sign beside a defect: in our first 450 or so defects, r²SCAN's hole added 0.4 to 1.0 eV at a hydroxyl, and took 0.3 to 1.0 eV from a metal with trapped electrons, 0.2 ± 0.1 from a hydride's metal and 0.1 ± 0.2 from an O beside a vacancy. Beside a charged defect that was alone, with no free carriers, the shifts would be roughly 0.2 eV higher for each positive charge and lower for each negative one, which can be 100% of them, and that isn't added. The few drawn atoms leave the zero of the shifts with a hole unsure by about 0.04 eV, or 8% of a shift of 0.5 eV. In five defects' cells, a cutoff of 600 eV or four k-points moved r²SCAN's shifts by at most 0.01 eV, or 2% of their mean size. Between gases, such shifts were within about 5% of those of PySCF with all electrons, though each metal had only two or three gases. No larger cell was tried, and no second code has repeated a film.", "lab_check": "Against hydroxyls' measured O 1s shifts in eight crystalline hydroxides and oxyhydroxides, r²SCAN's were 14% (0.16 eV) off on average, mostly too small, which passes our bar of 25%. LAK's and HSE06's were 12% off. In amorphous InGaZnO₄, ZnGa₂O₄ and ZnAl₂O₄, seven separations of O 1s from a metal's line, less the same in that metal's own oxide, were 92% (0.23 eV) off in r²SCAN, which misses that bar, though the sources themselves scatter by 0.1 to 0.3 eV. The shifts of metal–metal bonds in GaSe and InSe had the right sign and were 33% too small, but are too few for a test. No shift at a vacancy or a hydride was checked.", "series": "XPS shifts: oxygen vacancies in amorphous In–Zn oxide (In:Zn = 1:5)", "cell": {"name": "cell 3, site 88", "atoms_with_no_defect": "In12 Zn60 O78", "side_Å": 12.24, "film's_density_g/cm³": 5.92}, "charge": "0", "metals_about_the_vacant_site_in_the_perfect_film": "InZn3", "atoms_within_4_Å_of_the_defect_or_described_below,_by_their_numbers_in_this_cell,_xyz_in_Å": "the vacant site: 0.00 0.00 0.00; Zn 63: 1.41 0.69 0.50; Zn 13: 1.09 0.15 -1.78; Zn 55: -1.11 -1.93 0.69; In 0: -2.20 1.35 0.08; O 112: -2.53 -0.72 0.58; O 126: 0.40 -2.75 0.04; O 120: -0.69 2.92 -0.29; O 139: 1.41 2.14 1.85; O 90: -1.84 1.38 2.22; O 81: -2.16 1.23 -2.03; Zn 38: 2.24 -2.39 0.59; Zn 43: 0.09 -2.78 -1.97; O 96: 1.12 -1.44 -2.93; O 99: 3.37 0.72 0.78; Zn 26: -2.07 -0.56 2.85; Zn 47: 1.06 3.42 0.39; Zn 33: -0.22 2.29 2.85; O 132: 2.02 1.50 -2.83; O 125: -1.41 -2.56 2.56; O 135: 1.70 -0.25 3.50; O 85: -1.88 -2.80 -1.97", "atoms": [{"line": "O 1s of atom 135", "is": "the most changed O within 4 Å", "neighbours_(and_how_many_O_each_metal_has)": "Zn at 1.94 Å (4 O), Zn at 1.95 Å (4 O), In at 2.11 Å (5 O)", "from_the_defect_Å": 3.9, "in_the_perfect_film": "Zn at 2.02 Å (4 O), Zn at 2.03 Å (4 O), Zn at 2.11 Å (4 O), In at 2.23 Å (5 O)", "moved_from_there_Å": 0.25, "initial-state_shift_in_r²SCAN_eV": -0.56, "of_which_the_change_from_the_perfect_film_eV": -0.65, "shift_with_the_hole_eV": {"r²SCAN": -0.66, "LAK": -0.65, "HSE06": -0.66}}, {"line": "Zn 2p of atom 13", "is": "a metal with a share of the trapped electrons", "neighbours": "O at 1.95 and 1.97 Å; nearest metal Zn at 2.36 Å", "from_the_defect_Å": 2.09, "in_the_perfect_film": "O at 1.98, 2.02, 2.02 and 2.19 Å; nearest metal Zn at 3.00 Å", "moved_from_there_Å": 0.69, "s_electrons_gained_in_r²SCAN": 0.15, "initial-state_shift_in_r²SCAN_eV": 1.18, "of_which_the_change_from_the_perfect_film_eV": 0.67, "shift_with_the_hole_eV": {"r²SCAN": 0.53, "LAK": 0.52, "HSE06": 0.53}}, {"line": "Zn 2p of atom 63", "is": "a metal with a share of the trapped electrons", "neighbours": "O at 1.98 and 1.99 Å; nearest metal Zn at 2.36 Å", "from_the_defect_Å": 1.65, "in_the_perfect_film": "O at 1.88, 2.02, 2.07 and 2.11 Å; nearest metal In at 2.70 Å", "moved_from_there_Å": 0.82, "s_electrons_gained_in_r²SCAN": 0.14, "initial-state_shift_in_r²SCAN_eV": 1.27, "of_which_the_change_from_the_perfect_film_eV": 0.76, "shift_with_the_hole_eV": {"r²SCAN": 0.54, "LAK": 0.54, "HSE06": 0.54}}], "other_atoms_within_4_Å": {"columns": "the atom (and its neighbours), its distance from the defect in Å, its initial-state shift in r²SCAN, and the change in that from the perfect film, in eV", "rows": ["Zn 55 (3 O, was 4 O) 2.33 0.84 0.66", "In 0 (5 O, was 6 O) 2.58 0.16 0.16", "O 112 (InZn3) 2.69 0.13 0.38", "O 126 (Zn4) 2.78 0.32 0.28", "O 120 (In2Zn, was In3Zn) 3.02 -0.09 -0.04", "O 139 (InZn3) 3.16 0.15 0.18", "O 90 (InZn3) 3.20 0.07 0.09", "O 81 (In3, was In3Zn) 3.21 -0.39 -0.55", "Zn 38 (4 O) 3.32 0.16 0.01", "Zn 43 (4 O) 3.41 0.02 0.09", "O 96 (InZn3) 3.45 0.58 0.07", "O 99 (InZn3) 3.53 -0.01 -0.04", "Zn 26 (5 O) 3.57 0.04 0.14", "Zn 47 (4 O) 3.60 -0.01 0.12", "Zn 33 (4 O) 3.66 -0.27 -0.01", "O 132 (Zn4) 3.78 0.20 -0.04", "O 125 (Zn4) 3.88 0.16 0.19", "O 85 (Zn4) 3.90 0.46 0.10"]}, "initial-state_shifts_in_r²SCAN_of_the_cell's_77_O": {"mean_change_from_the_perfect_film_of_the_12_within_4_Å_eV": 0.0, "greatest_eV": {"here": 0.62, "at_the_same_sites_in_the_perfect_film": 0.75}, "number_over_+0.8_eV": {"here": 0, "at_the_same_sites_in_the_perfect_film": 0}}, "mean_seconds_for_one_hole_on_16_vCPUs,_with_the_last_two_starting_from_r²SCAN's_orbitals": {"the start in PBEsol": 147, "r²SCAN": 240, "LAK": 348, "HSE06": 1615}, "run_times": ["r²SCAN ground state, with core levels and field gradients, in VASP, 2 runs (149 to 150 atoms): 338 to 383 s each on 16 vCPUs (AMD EPYC).", "single points with a core hole in r²SCAN, then LAK, then HSE06, in VASP, 3 runs (149 atoms): 2,151 to 2,568 s each on 16 vCPUs (AMD EPYC, Intel Xeon).", "LAK ground state, with core levels and field gradients, in VASP (149 atoms): 495 s on 16 vCPUs (AMD EPYC).", "HSE06 ground state, with core levels and field gradients, in VASP (149 atoms): 1,657 s on 16 vCPUs (AMD EPYC)."]}